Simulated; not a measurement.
{"material": "amorphous SiO₂/largely crystalline HfO₂ with an oxide layer of 50% Ba and 50% Sr", "family": "dipole layers between amorphous silica and largely crystalline hafnia", "design": {"dopant": "Ba", "codopant": "Sr", "share": 50}, "added_cations_1e14_per_cm2": {"Ba": 3.63, "Sr": 3.63}, "method": "Learned potentials made this structure. NEP89 quenched the two films, and PET-MAD relaxed them, and then, with every mass set to 25 u, melted the middle of the stack at 5000 K, held it at 3200 K for 4.5 ps, cooled it to 1400 K in 9 ps and then to 100 K, and relaxed it. r²SCAN at 500 eV (PAW, Γ point, dipole correction) then relaxed it for up to 12 steps, towards 0.12 eV/Å. Atoms tagged 0 stayed where the potentials put them, and those tagged 2 moved as one body. The undoped stacks' and crystalline oxides' values were calculated beforehand in the DFT code, with the same PAW files. A threshold shift is the vacuum step of a blank, which is the same stack with a layer of HfO₂, less this stack's.", "check_against_measurements": "This method missed its check: for six elements, differences between mean shifts were 0.32 V off, where 0.25 was allowed and predicting no change gives 0.44. That supports a large change's direction, and not its size. The other quantities are unchecked. No measured shift was compared for Ba. Measured with Sr alone, in other stacks: the most negative of five caps of unknown dose (Kirsch et al., Applied Physics Letters, 2008), whose shifts were 0.25 to 0.6 V in size (Sivasubramani et al., VLSI Symposium 2007).", "limits": "There is no silicon channel, gate metal or fixed charge, and the layer was put at the interface by hand. The potentials have no explicit long-range electrostatics. PET-MAD's energies favour large dipoles more than r²SCAN's do, so it probably exaggerates differences between layers. The slab's free faces can set its gap. The melt's height is fixed by an assumed volume for each oxide, which the added thickness mostly repeats.", "note": "This is one small glass. Its step scatters from glass to glass by 0.6 to 1.2 V, depending on the layer, so only the mean of many is a prediction. A state's shares are as the DFT code divides it among the atoms, and another division would give other shares.", "zero_of_the_shifts": "The blank only adds HfO₂ to HfO₂, which should shift nothing, yet its vacuum step lies 0.26 ± 0.05 V from that of the stack with no layer, for an unknown cause. So the zero of these shifts is unsure by about that much, and those from the blank were mostly more negative than the measured ones.", "threshold_shift_of_all_cells_V": {"mean": -1.174, "standard_error": 0.09, "cells": 127, "mean_from_the_stack_with_no_layer": -0.912}, "r2SCAN": {"vacuum_step_hafnia_less_silica_eV": 0.129, "slab_gap_eV": 3.687, "highest_filled_state_shares": {"O": 0.94, "Si": 0.0, "Hf": 0.04, "Sr": 0.01, "Ba": 0.01}, "lowest_empty_state_shares": {"O": 0.67, "Si": 0.13, "Hf": 0.05, "Sr": 0.07, "Ba": 0.08}, "threshold_shift_V": -1.424, "largest_force_left_eV_per_angstrom": 0.231, "dopants": {"Ba": {"effective_coordination_number": 4.79, "oxygen_bond_angstrom": 2.665, "share_of_its_oxygens_on_Si": 0.44, "share_of_its_oxygens_on_Hf": 0.69}, "Sr": {"effective_coordination_number": 4.86, "oxygen_bond_angstrom": 2.502, "share_of_its_oxygens_on_Si": 0.81, "share_of_its_oxygens_on_Hf": 0.19}}, "Si_O_Si_bridges": 42, "oxygens_on_one_Si": 12, "O_O_bonds": 0}, "structure_from_the_learned_potentials": {"cell_angstrom": [10.5, 10.5, 29.0], "elements": "O O Si O O O O Si O O O Si O O O Si O Si Si O O O O O O O Si O Si Si O O O Si O O Si O Si O Si O O O O Si O O Si O Si O O O O Si O O Si O O Si Si O O Si Si O Si Si O O O O Hf O O O O O O O O O Hf Hf O Hf Hf O O Hf O Hf O O O Hf O Hf Hf O O O O O O Hf Hf O O O Hf Hf O O Hf O Hf O O Hf O O O Hf O O O O Hf Hf O Hf O O O Hf O O O O Hf Hf O Sr O Ba O Ba Ba Sr Sr O O Sr Ba O O O", "tags": "1000100110000110010010110010011010101111100110011111001110000100111100112212111222122212111221121121212122212211121212112222122111122211211121211111111111111111", "positions_angstrom": [[6.361, 9.08, 9.703], [10.329, 9.98, 5.253], [3.38, 1.358, 5.956], [6.757, 5.049, 8.15], [0.667, 9.24, 9.76], [6.169, 8.656, 5.452], [4.841, 9.188, 7.635], [3.152, 9.687, 11.438], [3.985, 0.946, 15.88], [3.032, 5.545, 5.027], [8.821, 7.913, 5.328], [7.364, 7.682, 5.996], [7.902, 3.769, 6.181], [8.243, 7.261, 10.0], [2.986, 2.43, 10.069], [0.332, 0.782, 6.071], [10.494, 8.426, 7.361], [4.107, 2.158, 8.93], [10.331, 9.633, 8.45], [9.469, 2.91, 8.177], [6.474, 4.957, 15.004], [4.723, 3.605, 8.777], [6.592, 3.626, 10.64], [5.085, 0.881, 9.411], [10.488, 4.592, 6.472], [1.016, 7.548, 5.062], [10.193, 3.616, 9.464], [3.54, 8.05, 5.69], [9.413, 3.357, 6.616], [3.254, 2.325, 15.611], [9.981, 9.387, 12.138], [0.295, 0.471, 7.674], [0.32, 2.332, 10.243], [10.304, 8.426, 5.731], [4.488, 9.908, 12.251], [1.853, 0.997, 5.635], [0.542, 8.587, 11.243], [2.003, 2.076, 14.602], [1.735, 1.972, 10.977], [4.293, 3.506, 15.016], [9.173, 0.206, 12.847], [9.912, 2.078, 5.749], [6.963, 6.157, 5.692], [9.368, 4.693, 10.432], [0.907, 4.601, 8.961], [3.625, 4.202, 5.794], [1.872, 6.428, 7.193], [2.081, 8.473, 11.832], [7.737, 8.462, 9.02], [3.66, 9.231, 9.924], [5.884, 4.554, 9.523], [10.393, 1.178, 13.412], [3.558, 1.579, 7.563], [3.666, 2.724, 5.104], [1.691, 2.931, 12.278], [4.956, 9.747, 9.124], [2.086, 0.448, 11.362], [4.324, 0.111, 5.489], [2.386, 6.914, 5.709], [5.187, 4.408, 6.161], [7.48, 7.823, 7.595], [9.142, 6.269, 10.975], [4.714, 9.126, 6.033], [2.556, 3.998, 7.017], [0.108, 6.995, 11.122], [5.955, 3.435, 15.144], [0.79, 2.516, 13.659], [8.24, 9.979, 13.947], [6.7, 4.818, 6.538], [1.29, 4.928, 7.429], [8.327, 6.223, 12.349], [8.769, 9.693, 8.914], [6.375, 5.675, 23.908], [1.125, 8.429, 22.148], [2.688, 3.14, 18.764], [1.117, 5.701, 21.956], [8.228, 4.464, 18.266], [6.341, 6.968, 19.798], [4.955, 9.407, 18.091], [4.629, 8.431, 22.136], [4.628, 0.456, 21.951], [6.376, 0.425, 23.904], [3.168, 1.24, 19.054], [2.873, 5.676, 23.902], [9.878, 9.549, 22.445], [8.124, 1.712, 23.541], [3.127, 6.918, 19.721], [8.124, 6.961, 23.538], [1.22, 0.21, 19.75], [6.185, 7.976, 15.787], [0.842, 2.143, 19.395], [4.625, 1.714, 23.535], [4.624, 3.179, 22.145], [4.634, 10.486, 19.739], [6.506, 4.445, 20.256], [9.875, 8.114, 23.973], [5.111, 6.349, 17.611], [7.986, 0.192, 19.71], [6.373, 8.116, 23.96], [4.667, 5.716, 19.657], [4.625, 6.966, 23.529], [7.966, 9.585, 18.044], [6.373, 2.866, 23.969], [6.409, 9.608, 20.372], [1.121, 3.177, 22.145], [9.872, 5.672, 23.908], [8.131, 8.426, 22.148], [9.915, 8.25, 17.954], [9.87, 4.296, 22.438], [9.872, 2.864, 23.966], [8.18, 7.024, 17.939], [8.478, 1.956, 18.857], [6.563, 3.181, 18.587], [2.872, 4.297, 22.438], [9.831, 9.965, 20.28], [2.878, 8.115, 23.959], [4.98, 6.399, 15.338], [9.878, 0.423, 23.917], [9.878, 3.404, 18.852], [4.612, 3.87, 18.59], [2.872, 2.865, 23.965], [2.878, 9.548, 22.434], [8.131, 0.45, 21.96], [4.626, 5.701, 21.952], [4.801, 6.514, 13.346], [1.123, 1.712, 23.537], [2.88, 0.424, 23.902], [2.492, 3.121, 16.801], [1.137, 7.19, 18.03], [2.834, 9.624, 20.34], [1.304, 6.143, 19.743], [6.375, 4.297, 22.439], [8.121, 3.172, 22.145], [1.122, 6.963, 23.537], [0.689, 9.911, 18.036], [1.015, 4.559, 18.369], [8.122, 5.7, 21.956], [8.155, 5.957, 19.76], [3.088, 6.768, 15.52], [2.8, 4.476, 20.311], [1.12, 0.454, 21.956], [9.891, 7.062, 19.85], [6.382, 9.548, 22.434], [6.358, 7.914, 17.947], [5.143, 5.818, 10.234], [8.234, 3.671, 12.708], [10.075, 7.863, 16.04], [1.024, 5.551, 15.967], [6.396, 2.821, 16.594], [6.487, 0.274, 15.844], [3.102, 5.547, 11.862], [6.081, 7.475, 11.715], [6.013, 1.392, 11.814], [6.508, 2.451, 13.987], [8.33, 1.136, 11.857], [8.36, 7.64, 14.579], [2.725, 9.052, 16.693], [6.084, 1.396, 19.32], [10.415, 3.795, 14.019], [9.753, 4.51, 20.388]]}, "structure_after_r2SCAN": {"cell_angstrom": [10.5, 10.5, 29.0], "elements": "O O Si O O O O Si O O O Si O O O Si O Si Si O O O O O O O Si O Si Si O O O Si O O Si O Si O Si O O O O Si O O Si O Si O O O O Si O O Si O O Si Si O O Si Si O Si Si O O O O Hf O O O O O O O O O Hf Hf O Hf Hf O O Hf O Hf O O O Hf O Hf Hf O O O O O O Hf Hf O O O Hf Hf O O Hf O Hf O O Hf O O O Hf O O O O Hf Hf O Hf O O O Hf O O O O Hf Hf O Sr O Ba O Ba Ba Sr Sr O O Sr Ba O O O", "tags": "1000100110000110010010110010011010101111100110011111001110000100111100112212111222122212111221121121212122212211121212112222122111122211211121211111111111111111", "positions_angstrom": [[6.365, 9.062, 9.686], [10.329, 9.98, 5.253], [3.38, 1.358, 5.956], [6.757, 5.049, 8.15], [0.709, 9.192, 9.715], [6.169, 8.656, 5.452], [4.841, 9.188, 7.635], [3.134, 9.625, 11.422], [3.864, 0.387, 15.788], [3.032, 5.545, 5.027], [8.821, 7.913, 5.328], [7.364, 7.682, 5.996], [7.902, 3.769, 6.181], [8.25, 7.239, 10.013], [3.01, 2.379, 10.104], [0.332, 0.782, 6.071], [10.494, 8.426, 7.361], [4.117, 2.156, 8.939], [10.331, 9.633, 8.45], [9.469, 2.91, 8.177], [6.157, 4.581, 15.277], [4.723, 3.605, 8.777], [6.62, 3.507, 10.597], [5.099, 0.871, 9.39], [10.488, 4.592, 6.472], [1.016, 7.548, 5.062], [10.225, 3.589, 9.448], [3.54, 8.05, 5.69], [9.413, 3.357, 6.616], [3.169, 1.769, 15.446], [9.973, 9.243, 12.04], [0.295, 0.471, 7.674], [0.345, 2.318, 10.251], [10.304, 8.426, 5.731], [4.462, 9.79, 12.262], [1.853, 0.997, 5.635], [0.566, 8.477, 11.171], [1.848, 1.456, 14.525], [1.75, 1.924, 11.001], [4.236, 2.799, 14.658], [9.019, -0.054, 12.72], [9.912, 2.078, 5.749], [6.963, 6.157, 5.692], [9.364, 4.639, 10.381], [0.924, 4.572, 8.947], [3.625, 4.202, 5.794], [1.872, 6.428, 7.193], [2.085, 8.397, 11.807], [7.746, 8.442, 9.03], [3.653, 9.239, 9.897], [5.905, 4.523, 9.559], [10.127, 1.079, 13.241], [3.558, 1.579, 7.563], [3.666, 2.724, 5.104], [1.651, 2.778, 12.366], [4.966, 9.742, 9.125], [2.074, 0.386, 11.354], [4.324, 0.111, 5.489], [2.386, 6.914, 5.709], [5.187, 4.408, 6.161], [7.48, 7.823, 7.595], [9.16, 6.2, 10.954], [4.714, 9.126, 6.033], [2.556, 3.998, 7.017], [0.136, 6.9, 11.024], [5.84, 3.012, 15.114], [0.716, 2.218, 13.674], [8.141, 9.63, 13.806], [6.7, 4.818, 6.538], [1.29, 4.928, 7.429], [8.4, 6.073, 12.343], [8.777, 9.675, 8.917], [6.247, 5.123, 23.843], [0.997, 7.877, 22.082], [2.567, 2.721, 18.601], [0.989, 5.15, 21.891], [8.065, 4.047, 18.181], [6.211, 6.456, 19.91], [4.796, 9.14, 18.043], [4.501, 7.879, 22.07], [4.5, -0.096, 21.885], [6.248, -0.127, 23.838], [3.041, 0.845, 18.986], [2.745, 5.125, 23.837], [9.75, 8.997, 22.38], [7.996, 1.16, 23.475], [2.964, 6.436, 19.865], [7.996, 6.409, 23.472], [1.097, -0.203, 19.701], [6.248, 7.732, 16.075], [0.702, 1.704, 19.23], [4.497, 1.162, 23.469], [4.496, 2.628, 22.08], [4.487, 10.138, 19.718], [6.38, 3.937, 20.21], [9.747, 7.562, 23.907], [4.869, 6.202, 17.72], [7.871, -0.179, 19.693], [6.245, 7.565, 23.894], [4.522, 5.278, 19.667], [4.497, 6.414, 23.464], [7.862, 9.236, 18.032], [6.245, 2.314, 23.904], [6.291, 9.076, 20.213], [0.993, 2.625, 22.079], [9.744, 5.12, 23.843], [8.003, 7.874, 22.082], [9.829, 7.809, 18.04], [9.742, 3.744, 22.372], [9.744, 2.312, 23.9], [8.029, 6.683, 18.094], [8.342, 1.521, 18.714], [6.426, 2.745, 18.538], [2.744, 3.745, 22.372], [9.71, 9.479, 20.192], [2.75, 7.564, 23.894], [5.044, 6.203, 15.583], [9.75, -0.128, 23.851], [9.746, 2.966, 18.677], [4.493, 3.515, 18.482], [2.745, 2.314, 23.899], [2.75, 8.997, 22.368], [8.003, -0.102, 21.894], [4.498, 5.149, 21.887], [5.35, 6.59, 13.602], [0.995, 1.161, 23.471], [2.752, -0.127, 23.836], [2.522, 2.694, 16.612], [1.07, 6.77, 18.054], [2.715, 9.203, 20.265], [1.18, 5.622, 19.737], [6.247, 3.746, 22.374], [7.994, 2.621, 22.08], [0.994, 6.411, 23.471], [0.611, 9.472, 17.991], [0.913, 4.108, 18.235], [7.994, 5.148, 21.89], [8.028, 5.461, 19.753], [3.114, 6.265, 15.12], [2.656, 3.943, 20.233], [0.993, -0.098, 21.89], [9.804, 6.538, 19.869], [6.254, 8.997, 22.369], [6.27, 7.705, 18.257], [5.264, 5.777, 10.358], [8.376, 3.379, 12.55], [9.919, 7.418, 16.115], [0.951, 5.249, 15.927], [6.161, 2.309, 16.55], [6.44, -0.169, 15.837], [3.377, 5.555, 12.556], [6.22, 7.539, 11.741], [5.871, 1.334, 11.864], [6.696, 2.31, 13.94], [8.118, 0.783, 11.701], [8.202, 7.308, 14.619], [2.635, 8.661, 16.694], [5.994, 1.024, 19.448], [10.426, 3.51, 14.166], [9.636, 3.95, 20.294]]}, "run_times": ["melt and quench of 2 cells with the learned potential PET-MAD, 64 runs (160 atoms): 2,020 to 5,320 s each on 4 vCPUs (AMD EPYC, Intel Xeon).", "r²SCAN relaxation, 127 runs (160 atoms): 115 to 1,219 s each on 16 vCPUs (AMD EPYC, Intel Xeon).", "HSE06 single point, 4 runs (160 atoms): 393 to 486 s each on 16 vCPUs (AMD EPYC)."]}